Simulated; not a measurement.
{"formula": "SrMnF4", "space_group": "I4_1/a", "property": "effective masses", "method": {"name": "r²SCAN+U without spin–orbit coupling or phonons, as the bare bands' conductivity masses, averaged over each edge's carriers at 300 K", "program": "The DFT code and BoltzTraP2 26.3.1"}, "notes": ["A carrier's mass is the harmonic mean over directions.", "The distance to the next band is the least at one k-point, among the states within 0.1 eV of the edge.", "The moments are held in their order, which a real crystal may have lost at 300 K. Another order, even of nearly the same energy, can halve or double a heavy mass.", "These masses can depend strongly on the U, and with the same U two codes differed by a quarter in one of our tests. Real carriers in such a crystal may hop as small polarons, which are left out.", "Coordinates of k are in the reciprocal axes of the conventional cell.", "The remaining notes are on the crystal's structure and ground state.", "In our tests on five chlorides and bromides, the gap in r²SCAN with a U was up to 1.5 eV too narrow. We have tested no fluoride, whose gap may be several eV too narrow.", "r²SCAN+U can choose the wrong magnetic order, or give one to a crystal that really has none."], "caution": "Some of these results are doubtful; see the notes after them.", "values": {"electron_mass_mₑ": 0.55, "electron_masses_by_direction_mₑ": {"in the ab plane": 0.55, "along c": 0.56}, "electron_density_of_states_mass_mₑ": 0.55, "effective_density_of_conduction_states_at_300_K_per_cm3": 1e+19, "conduction_bottom_at": "Γ", "distance_to_the_next_conduction_band_of_its_spin_eV": 1.41, "hole_mass_mₑ": 27, "hole_masses_by_direction_mₑ": {"in the ab plane": 22, "along c": 48}, "hole_density_of_states_mass_mₑ": 15, "effective_density_of_valence_states_at_300_K_per_cm3": 1.4e+21, "valence_top_at": "zone-boundary point k = (0, 0, 1)", "distance_to_the_next_valence_band_of_its_spin_eV": 0.15}, "structure": {"origin_choice": 2, "cell": {"a": 5.546, "c": 11.447}, "sites": [["Sr", "4a", 0, 0.25, 0.125], ["Mn", "4b", 0, 0.25, 0.625], ["F", "16f", 0.1912, 0.004, 0.7203]], "relaxed_in": "r²SCAN+U (U = 1.7 eV on Mn)", "starting_structure": "a calculated one from the Alexandria database"}, "ground_state": {"method": "r²SCAN+U", "program": "dft", "energy_above_hull_meV_per_atom": 30, "magnetic_order": "antiferromagnetic"}, "notes_on_the_results": {"on_the_method": {"known_error": "We have no test on magnets or on bands as narrow as its holes', whose masses depend strongly on the functional and the U, and whose real carriers often hop as small polarons."}}, "run_times": {"this_property": ["r²SCAN+U single point with band energies, 5 runs (12 atoms, 245 k-points, spin-polarised): from 16 s (bands at 49 k-points) to 40 s (bands at 320 k-points) on 16 vCPUs (AMD EPYC), summing to 2.1 min.", "BoltzTraP2, band interpolation and Boltzmann transport (12 atoms, 8 bands, 157 irreducible k-points): 6 s on 4 vCPUs (Intel Xeon).", "Together these used 34 vCPU-minutes."]}}